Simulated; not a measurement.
{"formula": "SrRh(PO4)2", "space_group": "C2/m", "property": "Bader charges", "method": {"name": "r²SCAN, with Bader's analysis of the density", "program": "our DFT code", "known_error": "In our tests on over 100 crystals, our DFT code's and VASP's mean charges of an element differed by 0.01 e in the median, and by about 0.3 e at most, in perchlorates, where our DFT code's match a calculation with all the electrons."}, "notes": ["Sites are numbered by element in the order of the structure's list, and are given only where an element's atoms differ by 0.05 e or more.", "A Bader charge is not an oxidation state: in a salt it's usually smaller, and in an alloy it also counts how the atoms share the space.", "Our own script averages the atoms' charges, and gives any maximum of the density on a bond between two like atoms of a non-metal or metalloid to those atoms.", "The remaining notes are on the crystal's structure and ground state.", "r²SCAN can choose the wrong magnetic order, or give one to a crystal that really has none."], "caution": "The crystal's structure or ground state is in some doubt; see the notes after the results.", "structure": {"cell": {"a": 7.87, "b": 5.214, "c": 7.436, "beta": 94.79}, "sites": [["Sr", "2a", 0, 0, 0], ["Rh", "2c", 0, 0, 0.5], ["P", "4i", 0.3722, 0, 0.712], ["O", "4i", 0.2444, 0, 0.5418], ["O", "4i", 0.3039, 0, 0.8953], ["O", "8j", 0.0162, 0.2555, 0.3007]], "relaxed_in": "r²SCAN", "starting_structure": "a calculated one from the Alexandria database"}, "values": {"mean_charges_e": {"Sr": 1.73, "Rh": 1.79, "P": 3.86, "O": -1.41}, "charges_of_unlike_sites_e": {"O1": -1.29, "O2": -1.55, "O3": -1.39}, "mean_basin_volumes_Å3": {"Sr": 17.6, "Rh": 10.6, "P": 2.9, "O": 14.6}}, "ground_state": {"method": "r²SCAN", "program": "our DFT code", "energy_above_hull_meV_per_atom": 28, "magnetic_order": "antiferromagnetic"}, "notes_on_the_results": {"notes": ["The remaining notes are on the crystal's structure and ground state.", "Without a U, the gap in r²SCAN of a compound with moments on an open d shell can be several times too narrow.", "The ground state leaves out spin–orbit coupling, which is strong on Rh, and can change or remove the moments, and with them the order and any gap."]}, "run_times": {"this_property": ["Our DFT code, r²SCAN single point with Bader charges (24 atoms, 128 k-points, spin-polarised): 28 s on 16 vCPUs (AMD EPYC)."]}}